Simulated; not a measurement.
{"formula": "Y5CoTe2", "space_group": "Pnma", "property": "relaxed structure and formation energy", "method": {"name": "r²SCAN+rVV10", "program": "dft"}, "notes": ["A learned potential took the relaxation's first steps, and DFT finished it. No distortion of lower symmetry was looked for, except any that an order of spins or orbitals brings, so the crystal may be unstable against one.", "The values with spin–orbit coupling rest on a further run, with no atom moved and the spins started along c. All the others leave it out.", "The hull is built from a list of measured and predicted phases of these elements, in the same method. Most of those were relaxed by a learned potential and then loosely by DFT, which in a few left the potential's cell as it was.", "In our tests the cohesive energies of 22 transition metals missed by 0.4 eV per atom on average, and a compound carries its elements' errors in proportion.", "The states at the Fermi level are averaged over about 0.1 eV.", "A label such as Y1 counts that element's sites, in the structure's order.", "Our list of phases has no other structure of this formula, so none was compared.", "r²SCAN+rVV10 can give a metal moments that are too large, or that the real one lacks, and can choose the wrong order."], "structure": {"cell": {"a": 12.338, "b": 8.604, "c": 7.949}, "sites": [["Y", "4c", 0.0011, 0.25, 0.0497], ["Y", "4c", 0.1868, 0.25, 0.6307], ["Y", "4c", 0.2975, 0.25, 0.1622], ["Y", "8d", 0.07, 0.5456, 0.3274], ["Co", "4c", 0.0122, 0.25, 0.4167], ["Te", "8d", 0.1754, 0.008, 0.9418]], "relaxed_in": "r²SCAN+rVV10", "before_relaxation": {"source": "a calculated one from the Alexandria database", "space_group": "Pnma", "cell": {"a": 12.463, "b": 8.597, "c": 7.983}, "sites": [["Y", "4c", 0.0011, 0.25, 0.0499], ["Y", "4c", 0.1862, 0.25, 0.629], ["Y", "4c", 0.2999, 0.25, 0.1596], ["Y", "8d", 0.07, 0.544, 0.3287], ["Co", "4c", 0.0112, 0.25, 0.4208], ["Te", "8d", 0.1754, 0.008, 0.9414]]}}, "values": {"formation_energy_eV_per_atom": -0.826, "energy_above_hull_meV_per_atom": 23, "cohesive_energy_eV_per_atom": 4.79, "band_gap_eV": 0.0, "states_at_fermi_level_per_eV_per_atom": 0.62, "unenhanced_sommerfeld_coefficient_mJ_per_K2_per_mol_of_atoms": 1.46, "density_g_per_cm3": 5.97, "volume_Å3_per_atom": 26.37, "magnetic_order": "antiferromagnetic", "kind_of_order_is_decided_in_this_method": true, "net_moment_μB_per_formula_unit": 0.0, "formation_energy_with_spin_orbit_eV_per_atom": -0.822, "band_gap_with_spin_orbit_eV": 0.0, "states_at_fermi_level_with_spin_orbit_per_eV_per_atom": 0.62, "dimensions_of_bonding": 3, "is_polar": false, "nearest_neighbours_Å": {"Y–Co": 2.72, "Y–Te": 3.11}, "neighbours": {"Y1": "1 Co at 2.92 Å, 4 Te at 3.11 Å and 6 Y at 3.40 to 3.77 Å", "Y2": "1 Co at 2.74 Å, 4 Te (2 at 3.17 and 2 at 3.24 Å) and 2 Y at 3.64 Å", "Y3": "1 Co at 2.72 Å, 4 Te (2 at 3.11 and 2 at 3.16 Å) and 4 Y (1 at 3.40, 2 at 3.58 and 1 at 3.77 Å)", "Y4": "2 Co at 2.74 and 2.87 Å (107° apart), 3 Te (1 at 3.29, 1 at 3.36 and 1 at 3.72 Å) and 6 Y at 3.34 to 3.64 Å", "Co": "7 Y at 2.72 to 2.92 Å", "Te": "9 Y at 3.11 to 3.72 Å"}, "lowest_mixture_of_other_formulas": [{"formula": "Y5Co2Te2", "space_group": "Cmcm", "share_of_atoms": 0.422, "formation_energy_eV_per_atom": -0.788, "structure_is_from": "the Materials Project"}, {"formula": "Y6CoTe5", "space_group": "C2/m", "share_of_atoms": 0.375, "formation_energy_eV_per_atom": -1.377, "structure_is_by_analogy": true}, {"formula": "Y", "share_of_atoms": 0.203}], "energy_above_that_mixture_meV_per_atom": 23}, "notes_on_the_results": {"notes": ["Through its 4 Te, Y1 shares edges with 10 Y, and corners with 12 Y (Y–Te–Y 120 to 144°). Through their 4 Te, Y2 and Y3 each share edges with 8 Y, and corners with 16 Y (Y–Te–Y 63 to 145°). Through its 3 Te, Y4 shares edges with 5 Y, and corners with 14 Y (Y–Te–Y 63 to 143°). That count leaves out Co.", "The formation energy is relative to hcp Y (ferromagnetic in r²SCAN+rVV10, unlike the real metal; the moments lower that metal by about 40 meV per Y atom), ferromagnetic fcc Co (lower in r²SCAN+rVV10 than its usual form) and trigonal Te."], "on_the_method": {"known_error": "On compounds with a large volume per atom in our tests, it missed measured formation enthalpies by 0.06 eV per atom and volumes by 1.7% on average. Its competing phases and elements may have used any of our builds. Put on one zero, their energies agreed within 0.13 meV per atom in nine of ten, but about one magnetic run in fifty ended in another state."}}, "run_times": {"relaxation_and_ground_state": ["The learned potential PET-OMat, first guess at the structure, which DFT may not use (32 atoms): 7 s on 4 vCPUs (AMD EPYC).", "r²SCAN+rVV10 single point, 14 runs: from 30 s (32 atoms, 72 k-points, light settings) to 6.9 min (32 atoms, 120 k-points, spin-polarised) on 16 vCPUs, summing to 42 min.", "r²SCAN+rVV10 relaxation, 2 runs (32 atoms, 75 k-points, spin-polarised): 5.0 min (7 steps) and 7.2 min (6 steps) on 16 vCPUs (Intel Xeon).", "r²SCAN+rVV10 single point with band energies (32 atoms, 120 k-points, bands at 72 k-points, spin-polarised): 6.6 min on 16 vCPUs (Intel Xeon).", "r²SCAN+rVV10 single point with density of states (32 atoms, 24 k-points, 192-point k-mesh for the density of states, spin-polarised): 4.0 min on 16 vCPUs (Intel Xeon).", "r²SCAN+rVV10+SOC single point with density of states (32 atoms, 24 k-points, 192-point k-mesh for the density of states): 12 min on 16 vCPUs (Intel Xeon).", "Together these used 20 vCPU-hours."]}}